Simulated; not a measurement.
{"formula": "CaZnOS", "space_group": "P6_3mc", "property": "relaxed structure and ground state", "method": {"name": "AM05", "program": "VASP 6.6.1", "in_general": "The crystal is relaxed with density functional theory in VASP, a plane-wave PAW code, using AM05, a GGA functional, with spin. DFT starts from a learned potential's guess (PET-MAD or PET-OMat) where that lies near the starting structure, and from the starting structure too where the guess goes far. A few collinear magnetic orders are tried wherever a moment survives, and the relaxation keeps the starting symmetry unless such an order lowers it. All this is at 0 K, for perfectly ordered crystals, without zero-point energy, spin–orbit coupling, a Hubbard U or long-range dispersion forces. VASP gives the energies, forces and stresses, and our own optimiser moves the atoms and the cell, with the stress corrected for the finite cutoff."}, "values": {"volume_Å3_per_atom": 17.06, "density_g_per_cm3": 3.73, "band_gap_eV": 2.83, "least_direct_gap_eV": 2.83, "magnetic_order": "none"}, "structure": {"cell": {"a": 3.735, "c": 11.297}, "sites": [["Ca", "2b", "1/3", "2/3", 0], ["Zn", "2a", 0, 0, 0.2285], ["O", "2a", 0, 0, 0.0603], ["S", "2b", "1/3", "2/3", 0.3098]], "relaxed_in": "AM05", "starting_structure": "a calculated one from the Materials Project", "before_relaxation": {"space_group": "P6_3mc", "cell": {"a": 3.779, "c": 11.515}, "sites": [["Ca", "2b", "1/3", "2/3", 0], ["Zn", "2a", 0, 0, 0.2287], ["O", "2a", 0, 0, 0.0609], ["S", "2b", "1/3", "2/3", 0.3107]]}}, "notes_on_the_results": {"notes": ["Relaxed CaZnOS: space group P6_3mc, 8 atoms in the primitive cell, 17.06 Å³ per atom, 3.73 g/cm³", "Neighbours: Ca has 3 O at 2.26 Å and 3 S at 3.04 Å [CaO₃S₃ octahedron, angles 76 to 111°; 1 more S at 3.50 Å]. Zn has 1 O at 1.90 Å and 3 S at 2.34 Å [ZnOS₃ tetrahedron, angles 106 to 113°]. O has 1 Zn at 1.90 Å and 3 Ca at 2.26 Å. S has 3 Zn at 2.34 Å and 3 Ca at 3.04 Å. The shortest Ca–Zn distance is 3.36 Å, Ca–Ca 3.74 Å and Zn–Zn 3.74 Å.", "Elemental O couldn't be calculated in AM05, so there is no formation energy.", "Elemental S couldn't be calculated in AM05, so there is no formation energy.", "Magnetism: no moments survive from a start with parallel spins.", "Band gap (AM05): 2.83 eV, direct, at Γ."]}, "run_times": {"this_calculation": ["VASP, AM05 single point, 2 runs (8 atoms): 31 s (50 k-points, spin-polarised, light settings) and 40 s (192 k-points) on 16 vCPUs (AMD EPYC).", "The learned potential PET-OMat, finite-difference Hessian to precondition DFT's relaxation (8 atoms): 10 s on 4 vCPUs (Intel Xeon).", "VASP, AM05 relaxation (8 atoms, 50 k-points, 3 steps): 55 s on 16 vCPUs (AMD EPYC).", "VASP, AM05 single point with band energies (8 atoms, 72 k-points, bands at 66 k-points): 43 s on 16 vCPUs (AMD EPYC).", "Together these used 46 vCPU-minutes."]}}